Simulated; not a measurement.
{"formula": "RhP2", "space_group": "P2_1/c", "property": "point defect", "of": {"defect": "As on P's site", "site": ["P", "4e", 0.3398, 0.6198, 0.1335]}, "method": {"name": "r²SCAN supercell at one k-point, searched from several starting structures in PBEsol, corrected for its size, and set against HSE06's band edges", "program": "VASP 6.6.1, with our DFT code for the band edges and the permittivity, and pydefect 0.10.1 for the correction", "known_error": "This sort of defect wasn't checked systematically, but donors' levels deeper than 0.1 eV were 0.4 eV from measured ones on average, and anion vacancies' 0.6 eV; formation energies were 0.5 eV off for Schottky and Frenkel pairs, nearly all in halides, and a like calculation of neutral oxygen vacancies was 0.8 eV off."}, "notes": ["An electron that might trap itself beside it wasn't sought. Only the nearest neighbours are listed, so longer bonds may be left out."], "caution": "The crystal's structure or ground state is in some doubt; see the notes after the results.", "values": {"host_band_gap_eV": 0.82, "stable_charges": [0], "transition_levels": [], "formation_energy_with_fermi_level_at_valence_band_top_eV": {"0": 0.07}, "formation_energy_with_fermi_level_in_mid_gap_eV": 0.07, "growth_for_these_energies": {"favours_the_defect": "most", "chemical_potentials_from_elements_at_0_K_eV": {"As": -0.38, "P": -0.64}, "in_equilibrium_with": ["solid RhAs₂ from the Materials Project"]}}, "structure": {"cell": {"a": 5.766, "b": 5.81, "c": 5.858, "beta": 112.47}, "sites": [["Rh", "4e", 0.2278, 0.0016, 0.2105], ["P", "4e", 0.1656, 0.1226, 0.813], ["P", "4e", 0.3398, 0.6198, 0.1335]], "relaxed_in": "r²SCAN", "starting_structure": "a calculated one from the Materials Project"}, "ground_state": {"method": "r²SCAN", "program": "our DFT code", "energy_above_hull_meV_per_atom": 0, "magnetic_order": "none"}, "notes_on_the_results": {"notes": ["Charges from +2 to −2 were calculated, in a supercell of 72 atoms whose images lie 10.9 Å apart. There, at one mean-value k-point, away from Γ, VASP relaxed 14 defect structures with PBEsol, and then, with r²SCAN, the best at each charge that the defect held. A relaxation stops, often at its first step in the second functional, once it is predicted to gain under 4 meV more in the first or 8 meV in the second, and that gain is counted. One that runs out of steps may have up to 50 meV left. The size correction (after Kumagai and Oba) uses a static permittivity of 24 to 27 by axis. Of two sites it is on the one that is lowest at a charge of 0, by 0.17 eV in PBEsol. Its other charges were started only there, and on another site its levels may differ.", "Aligned by the mean electrostatic potential, HSE06's valence-band top lies 0.26 eV below r²SCAN's, and its conduction-band bottom 0.09 eV above r²SCAN's, whose gap is 0.47 eV with the supercell's settings. Unless it is said below, a deep level stays put while those edges move, so its depth changes by that edge's shift.", "The defect is neutral at every Fermi level, with no level in the gap.", "At a charge of 0, it has 1 P at 2.30 Å and 3 Rh at 2.45 to 2.47 Å, where P had 1 P at 2.22 Å and 3 Rh at 2.41 Å.", "The remaining notes are on the crystal's structure and ground state.", "In r²SCAN, a gap as narrow as this crystal's is often half the real one, or less."]}, "run_times": {"this_property": ["Our DFT code, r²SCAN single point (12 atoms, 48 k-points): 8 s on 4 vCPUs (AMD EPYC).", "Our DFT code, HSE06 single point with band energies (12 atoms, 90 k-points, bands at 7 k-points): 2.0 min on 16 vCPUs (AMD EPYC).", "Our DFT code, r²SCAN single point with band energies (12 atoms, 5×5×5 k-mesh, bands at 4 k-points): 10 s on 4 vCPUs (AMD EPYC).", "Our DFT code, r²SCAN DFPT Γ-point phonons, permittivity and Born charges with their ground state (12 atoms, 128 k-points, 520-point k-mesh for the density and further k-points of its own for the field's response): 2.2 min on 16 vCPUs (AMD EPYC).", "pydefect, finite-size charge corrections, 12 runs: 2 to 3 s each on 4 vCPUs (AMD EPYC), summing to 32 s.", "Its runs, timed or not, include those on the perfect crystal, and any on an element, but not those behind its hull of competing phases."]}}